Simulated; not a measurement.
{"property": "capture of carriers at a defect's level", "host": "monoclinic HfO₂", "formula": "HfO2", "space_group": "P2_1/c", "defect": "Sr on a site of Hf next to an interstitial Cu", "symbol": "Sr_Hf–Cu_i", "level": "(-1/-2)", "series": ["Capture at the levels of Sr_Hf–Cu_i in monoclinic HfO₂", "Capture at the (-1/-2) level of Sr_Hf in monoclinic HfO₂, alone and with a neighbouring defect", "Capture at the (-1/-2) level of Cu_i in monoclinic HfO₂, alone and with a neighbouring defect"], "method": "Every value is calculated by DFT, and not measured, in our plane-wave PAW DFT code. Each is under its method's name: the screened hybrid HSE06; DD-r²SCAN, which is r²SCAN with a share of 1/ε∞ = 0.22 of unscreened exact exchange; the middle-range hybrid HISS; or plain r²SCAN, whose gap is too narrow. The cell has 144 sites, on r²SCAN's lattice, with one mean-value k-point and smooth cutoffs centred on 510 eV (HSE06 and HISS) and 540 eV (DD-r²SCAN and r²SCAN). Each charge's start came from a search of many sites, shapes and spins in r²SCAN and HSE06, on an earlier build. HSE06 relaxed those starts. To find two states that a downhill path joins, one charge's structure is then given the other charge and relaxed. Each method relaxed both states at those spins, and followed each along the line through the minima, with closed shells kept unpolarised. Lower electronic states were searched for at both minima's structures, and not at the other points. The points take a looser SCF tolerance than the default, which moved a test's energy by under 0.2 meV. Where the carrier leaves its orbital on the defect, the difference of the two curves is extended as a straight line. Levels have Kumagai and Oba's correction (Phys. Rev. B 89, 195205), and count from that method's own band edges. The ions beyond the cell are added, as a second vibration that a point charge displaces, to the relaxation energies, Huang–Rhys factors, light, barriers and cross-sections. Cross-sections follow Alkauskas, Yan and Van de Walle (Phys. Rev. B 90, 075202), on each method's anharmonic curves. All take HSE06's electron–phonon coupling with the bands within 26 meV of the edge, uncorrected for the cell's charge, and a point charge's Sommerfeld factor at HSE06's harmonic mean mass. That analysis is by our own code. There is no spin–orbit coupling, dispersion term, vibrational entropy or narrowing of the gap by vibrations.", "lab_check": {"result": "This kind missed most of the marks that were set before it was compared with measurements. Only its levels passed. The figures are HSE06's, mostly for Si, Ge and GaN, and no gate oxide or silicon nitride was checked.", "levels": "Passed in HSE06 and DD-r²SCAN, and missed in the other two. 55 of 57 were found, and missed by 0.13 eV on average (10% of the gap), and by up to 0.67. DD-r²SCAN's missed by 0.13, HISS's by 0.18 and r²SCAN's by 0.28. Differences within a host missed by 0.14 eV, which is 90% of their mean size, though those over 0.2 eV had the right sign in 93% of pairs. The only three in oxides (Ga₂O₃ and ZnO) were all about 0.4 eV too shallow (34 to 71% of their depth). HSE06's gaps of GaN and AlN are 8% too narrow, and the other hybrids' 5 to 16% too wide. Oxides' gaps may be further off.", "relaxation_energies": "Missed. 20 were too large by 0.17 eV on average (53% of the measured mean), as an offset and not a factor, and the other hybrids' were larger still. In GaN about 0.07 eV of that comes from how the measured ones are defined. Changes within a host were good to 28%, and those over 0.1 eV had the right sign in 96% of pairs. Ten phonon energies were 37% too low, largely as they leave out the ions beyond the cell.", "light": "Missed. All 16 energies were too low, by 0.45 eV on average (17%; DD-r²SCAN's missed by 12% and HISS's by 11%) and by up to 1.3 in ZnO, though changes over 0.2 eV within a host all had the right sign. Ten widths in GaN were within 11% on average, but their order was unreliable.", "cross_sections": "Missed badly. 30 of 44 got a value. The 16 that release under three times their relaxation energy were off by a median factor of 10, and by up to 10⁵. The other 14 were off by a median factor of about 6,000, and by up to 10¹⁰ or more, nearly all too low, as were all 7 at attractive centres.", "barriers": "Missed. The cross-sections' own had a value for only 11, which missed by 0.02 eV on average, or as much as their size. Of the 16 classical barriers on the curves, 8 were under 0.1 eV, and the rest were 0.12 to 2.3 eV. So a high barrier or a small cross-section here doesn't show that the real capture is slow."}, "known_error": "A random sample, of 69 levels of 25 defects, was repeated in HSE06 in a cell about twice as large, at one k-point. In gaps over 2 eV the levels moved by 0.3% of the gap on average, the relaxation energies by 1.5% of their mean and the barriers by 5% of theirs. In narrower gaps those were 1.3%, 7% and 27%, the last mostly in a few cases. Cross-sections typically moved under twofold, but at worst by over 10⁵ (in Ge). By the later, fuller set of those repeats, about one in nine distances between the minima, and one in seven Huang–Rhys factors, moved by 10% or more. Searching 26 crossings in all coordinates changed their barriers by about 20% of their mean, and lowered 5 by over 0.1 eV. In a small cell, VASP's HSE06 repeated 172 sums of the two relaxation energies to 0.3% of their mean in the wider gaps, and to 0.5% in the narrower. In one more it ended in another electronic state, and was 55% higher. A barrier that rests on an extended curve is rough. Searching 61 defects again, with three times the random moves, found a lower state at 7 of their 183 stable charges (4%).", "definitions": "Q is the mass-weighted distance along the straight line from the higher charge's minimum (x = 0) to the lower's (x = 1). A charge's relaxation energy is its energy at the other's structure above its own minimum. Its phonon energy is from the cell's curvature along Q about that minimum, and its Huang–Rhys factor counts the phonons in its relaxation. A barrier on the curves is the least classical energy at which the two states meet, with the carrier at its band's edge. Tunnelling or a crossing off the line can make a real activation energy far lower, and a repulsive centre's field adds to it. Marcus's is (released − λ)²/4λ, for the mean relaxation energy λ, where the two are within twofold. A capture is inverted if it releases more than the final charge's relaxation energy. Light's energies are vertical ones, between the level and that band's edge. They're given where they lie in the gap and both charges keep the carrier on the defect, and don't show that it glows. A width is at half height, for a Gaussian. It takes one vibration along the line for all those in the cell, and so is narrower than they would give wherever soft and stiff ones both take part. A cross-section is for direct capture by many phonons alone, into one final structure, and is the coefficient over √(3kT/m), with the density-of-states mass. It leaves out capture through excited or hydrogen-like states, other vibrations, Auger capture and light, so a real one can be far larger. The carrier is taken to be in its band, though many oxides trap holes by themselves. A host's atom between the sites, with an empty site beside it, has sometimes just swung aside by about 1 Å, with its bonds whole. A small v is a vacancy.", "notes_with_values_in_HSE06_unless_they_name_another_method": ["In this host HSE06 traps a hole with no defect, about 0.11 eV from its band's edge. So a defect binds one only by as much as its level is deeper than that.", "Some of these results are doubtful; see the notes after them."], "band_gap_eV": {"HSE06": 5.72, "DD-r²SCAN": 6.58, "HISS": 6.58, "r²SCAN": 4.59}, "level_above_valence_band_eV": {"HSE06": 5.46, "DD-r²SCAN": 5.98, "HISS": 6.24, "r²SCAN": 4.6}, "distance_between_the_minima_u½Å": {"HSE06": 4.97, "DD-r²SCAN": 5.11, "HISS": 5.07, "r²SCAN": 5.09}, "longest_move_of_an_atom_Å": {"HSE06": 0.49, "DD-r²SCAN": 0.5, "HISS": 0.5, "r²SCAN": 0.5}, "part_of_each_relaxation_energy_from_ions_beyond_the_cell_eV": 0.28, "states": [{"charge": -1, "net_spin_μB": 0, "structure_in_HSE06": "One Cu lies between the sites, with 5 O at 1.95 to 2.51 Å and 3 Hf at 2.49 to 2.78 Å. One Sr lies on a 7-fold site of Hf, with 7 O at 2.27 to 2.46 Å. Those two atoms are 2.96 Å apart.", "relaxation_energy_eV": {"HSE06": 1.33, "DD-r²SCAN": 1.41, "HISS": 1.46, "r²SCAN": 1.25}, "phonon_energy_meV": {"HSE06": 22, "DD-r²SCAN": 22, "HISS": 23, "r²SCAN": 21}, "Huang_Rhys_factor": {"HSE06": 51.0, "DD-r²SCAN": 54.0, "HISS": 55.0, "r²SCAN": 48.0}}, {"charge": -2, "net_spin_μB": 1, "structure_in_HSE06": "One Cu lies between the sites, with 4 O at 1.93 to 2.50 Å and 4 Hf at 2.55 to 2.75 Å. One Sr lies on a 7-fold site of Hf, with 7 O at 2.27 to 2.46 Å. Those two atoms are 3.35 Å apart.", "relaxation_is_a_rough_one_from_an_extended_curve_in": "HSE06, DD-r²SCAN, HISS and r²SCAN", "relaxation_energy_eV": {"HSE06": 1.09, "DD-r²SCAN": 1.19, "HISS": 1.22, "r²SCAN": 0.89}, "phonon_energy_meV": {"HSE06": 19, "DD-r²SCAN": 19, "HISS": 20, "r²SCAN": 18}, "Huang_Rhys_factor": {"HSE06": 45.0, "DD-r²SCAN": 50.0, "HISS": 51.0, "r²SCAN": 37.0}}], "electron_capture": {"reaction": "Sr_Hf–Cu_i(-1) + e⁻ → Sr_Hf–Cu_i(-2)", "centre": "repulsive", "energy_released_eV": {"HSE06": 0.26, "DD-r²SCAN": 0.6, "HISS": 0.34, "r²SCAN": -0.01}, "barrier_rests_on_an_extended_curve_in": "HSE06, DD-r²SCAN and HISS", "barrier_on_the_curves_eV": {"DD-r²SCAN": 0.09}, "Marcus's_barrier_eV": {"HSE06": 0.19, "DD-r²SCAN": 0.09, "HISS": 0.19, "r²SCAN": 0.27}, "absorbed_light_that_frees_the_carrier_eV": {"HSE06": 1.59, "DD-r²SCAN": 2.02, "HISS": 1.8, "r²SCAN": 1.24}, "direct_multiphonon_cross_section_at_300_K_cm²": {"HSE06": 4.9e-19, "DD-r²SCAN": 2.6e-17, "HISS": 4.4e-19, "r²SCAN": 7.2e-21}, "its_range_among_the_hybrids_in_decades": 1.8, "in_HSE06": {"coupling_eV_per_u½Å": 0.034, "coupling_taken_at": "Sr_Hf–Cu_i(-2)", "Sommerfeld_factor_at_300_K": 0.009, "coefficient_at_300_K_cm³_per_s": 4.6e-12, "cross_section_cm²": {"150 K": 1.3e-21, "450 K": 5.6e-18}, "its_activation_energy_near_300_K_eV": 0.18}}, "hole_capture": {"reaction": "Sr_Hf–Cu_i(-2) + h⁺ → Sr_Hf–Cu_i(-1)", "centre": "attractive", "energy_released_eV": {"HSE06": 5.46, "DD-r²SCAN": 5.98, "HISS": 6.24, "r²SCAN": 4.6}, "barrier_on_the_curves_eV": {"HSE06": "over 2.5", "DD-r²SCAN": "over 2.5", "HISS": "over 2.5", "r²SCAN": "over 2.5"}, "Marcus's_barrier_eV": {"HSE06": "over 2.5", "DD-r²SCAN": "over 2.5", "HISS": "over 2.5", "r²SCAN": "over 2.5"}, "emitted_light_eV": {"HSE06": 4.13, "DD-r²SCAN": 4.56, "HISS": 4.78, "r²SCAN": 3.34}, "its_width_at_0_K_eV": {"HSE06": 0.48, "DD-r²SCAN": 0.49, "HISS": 0.5, "r²SCAN": 0.46}, "doubts_on_the_cross_section": "In HSE06 the capture releases over three times its relaxation energy, where one vibration gives far too little, and other routes usually take over. An attractive centre often captures much faster through its hydrogen-like states.", "direct_multiphonon_cross_section_at_300_K_cm²": {"HSE06": "under 1e-24", "DD-r²SCAN": "under 1e-24", "HISS": "under 1e-24", "r²SCAN": "under 1e-24"}, "in_HSE06": {"coupling_eV_per_u½Å": 0.012, "coupling_taken_at": "Sr_Hf–Cu_i(-2)", "Sommerfeld_factor_at_300_K": 30.0}}, "agreement_between_methods": {"the_level_lies": {"in the gap's upper half": "HSE06, DD-r²SCAN and HISS", "outside the gap": "r²SCAN"}, "the_lower_barrier_on_the_curves_is": {"the electron's": "HSE06, DD-r²SCAN, HISS and r²SCAN"}, "the_electron's_capture_is": {"not inverted": "HSE06, DD-r²SCAN, HISS and r²SCAN"}, "the_hole's_capture_is": {"inverted": "HSE06, DD-r²SCAN, HISS and r²SCAN"}, "range_of_λ_among_the_hybrids_as_percent_of_its_mean": 10}, "atoms_in_HSE06": {"orbital_that_takes_the_carrier": "By Löwdin's projections at x = 0.4 and one k-point, which can make like atoms differ, it has 20% on Hf1 (mostly d), 16% on Hf3 (mostly d), 12% on Cu1 (mostly s) and 7% on Hf4 (mostly d), and 7% on the half of the atoms that is furthest from the defect.", "bonds_and_near_distances_that_change_most_Å_from_-1_to_-2": ["O3–Cu1 2.065 → 2.591", "Hf3–Cu1 3.052 → 2.713", "Hf6–O11 2.201 → 2.102", "O4–Hf5 2.189 → 2.097", "O4–Cu1 2.099 → 2.181", "Hf1–O12 2.093 → 2.165"], "columns": "atom | place at x = 0, in Å from the defect's middle | move to x = 1, in Å | moments at x = 0 and 1, in μB | Bader charges likewise", "nearest_atoms": ["Cu1 | -0.82 1.03 -0.68 | -0.23 0.14 -0.41 | 0.00 0.21 | 0.63 0.29", "Sr1 | 0.82 -1.03 0.68 | -0.01 0.03 0.00 | 0.00 0.00 | 1.58 1.58", "O1 | 0.13 -0.40 -1.61 | -0.05 0.07 0.07 | 0.00 0.00 | -1.33 -1.34", "O2 | -0.46 2.29 -2.21 | 0.16 0.18 -0.18 | 0.00 0.07 | -1.35 -1.34", "O3 | -0.46 0.82 1.35 | 0.04 -0.02 0.06 | 0.00 0.02 | -1.33 -1.35", "O4 | -2.73 0.24 -0.34 | -0.09 -0.09 0.03 | 0.00 0.07 | -1.40 -1.40", "O5 | -1.16 -2.06 0.26 | 0.03 -0.05 -0.01 | 0.00 0.00 | -1.35 -1.35", "O6 | 1.59 -2.56 2.22 | -0.01 0.00 0.00 | 0.00 0.00 | -1.40 -1.40", "O7 | 2.05 -2.64 -0.62 | -0.01 0.01 0.00 | 0.00 0.00 | -1.39 -1.39", "O8 | 2.01 0.21 2.39 | 0.02 0.00 0.01 | 0.00 0.00 | -1.41 -1.41", "O9 | 2.54 0.29 -0.49 | 0.01 0.01 0.00 | 0.00 0.00 | -1.40 -1.41", "Hf1 | -2.22 1.76 1.24 | 0.07 -0.04 -0.09 | 0.00 0.17 | 2.68 2.60", "O10 | -1.00 3.28 0.43 | -0.02 0.08 0.07 | 0.00 0.04 | -1.36 -1.36", "Hf2 | 1.39 1.21 -2.05 | 0.00 0.01 0.00 | 0.00 0.01 | 2.71 2.70", "O11 | -3.28 2.73 -0.51 | -0.13 0.04 0.02 | 0.00 0.05 | -1.41 -1.42", "Hf3 | -1.68 3.84 -1.50 | 0.00 -0.06 0.05 | 0.00 0.15 | 2.76 2.64", "Hf4 | -3.88 1.24 -1.97 | 0.03 0.01 0.03 | 0.00 0.07 | 2.76 2.72", "Hf5 | -4.30 -0.94 0.63 | -0.03 -0.01 0.02 | 0.00 0.02 | 2.77 2.76", "O12 | -3.76 2.86 2.14 | 0.03 -0.03 -0.01 | 0.00 0.00 | -1.41 -1.41", "Hf6 | -4.34 4.28 0.64 | 0.01 -0.01 0.02 | 0.00 0.02 | 2.76 2.76"]}, "curves_in_HSE06": {"columns": "x | Q in u½Å | the cell's energy in eV above its own minimum, of Sr_Hf–Cu_i(-1) | of Sr_Hf–Cu_i(-2). Brackets mark a point that the curve leaves out, as one charge's electrons are changing their state there or before it, and a dash one that wasn't obtained.", "points": ["-1.00 | -4.99 | 2.671 | (3.179)", "-0.80 | -3.99 | 1.462 | (1.980)", "-0.58 | -2.90 | 0.658 | (1.185)", "-0.34 | -1.70 | 0.192 | (0.727)", "0.00 | 0.00 | 0.000 | (0.524)", "0.20 | 0.99 | 0.050 | (0.461)", "0.40 | 1.99 | 0.186 | 0.305", "0.60 | 2.98 | 0.397 | 0.149", "0.80 | 3.98 | 0.681 | 0.040", "1.00 | 4.97 | 1.042 | 0.000", "1.38 | 6.85 | 1.965 | 0.173", "1.69 | 8.41 | 3.017 | 0.626", "2.01 | 9.98 | 4.369 | 1.419", "2.33 | 11.58 | 6.072 | 2.616"]}, "host_crystal": {"primitive_cell_Å": ["5.1136 0.0000 -0.0068", "0.0000 5.1816 0.0000", "-0.8647 0.0000 5.2237"], "supercell_matrix": [[-1, 2, -1], [1, 2, 1], [2, -1, -1]], "nearest_image_Å": 12.4, "means_over_directions_in_r²SCAN": {"optical_permittivity": 4.55, "static_permittivity": 17.6, "mean_longitudinal_optical_phonon_meV": 83}, "masses_of_one_band_and_valley_in_HSE06": {"electron": {"density_of_states": 1.6, "harmonic_mean": 1.3}, "hole": {"density_of_states": 3.1, "harmonic_mean": 2.7}}}, "notes_on_the_results": {"notes_with_values_in_HSE06_unless_they_name_another_method": ["This Sr_Hf–Cu_i(-2) lies 0.03 eV above the lowest that was found at that charge. The level between the two charges' lowest states is at 5.43 eV from the valence band's edge.", "Sr_Hf–Cu_i(-2) is never the lowest charge (a negative U), by at least 0.23 eV: -1 and -3 are equal at 5.20 eV from the valence band's edge.", "When the lowest Sr_Hf–Cu_i(-2) was given a hole, it relaxed to a state 0.08 eV above the lowest Sr_Hf–Cu_i(-1).", "In DD-r²SCAN the curves leave out one or more points at or between the minima, from where the energy or slope breaks from their trend, so barriers beyond that are less sure.", "In r²SCAN the level lies outside the gap, so one of the two charges would give up its carrier to a band."]}, "run_times": ["HSE06 relaxation and search for lower electronic states in our DFT code, 4 runs (145 atoms): 32 to 43 s each on one H100.", "HSE06 in our DFT code: both charges' relaxations, the points of both curves, and the searches for lower electronic states (145 atoms): 250 s on one H100.", "HSE06 relaxation of the perfect supercell, and band edges in the primitive cell, in our DFT code (144 atoms): 19 s on one H200.", "HSE06 electron–phonon couplings with the band edges in our DFT code (145 atoms): 123 s on one H100.", "DD-r²SCAN in our DFT code: both charges' relaxations, the points of both curves, and the searches for lower electronic states (145 atoms): 323 s on one H100.", "DD-r²SCAN relaxation of the perfect supercell, and band edges in the primitive cell, in our DFT code (144 atoms): 17 s on one H200.", "HISS in our DFT code: both charges' relaxations, the points of both curves, and the searches for lower electronic states (145 atoms): 327 s on one H100.", "HISS relaxation of the perfect supercell, and band edges in the primitive cell, in our DFT code (144 atoms): 49 s on one H200.", "r²SCAN in our DFT code: both charges' relaxations, the points of both curves, and the searches for lower electronic states (145 atoms): 1,417 s on 32 vCPUs (AMD EPYC 9755).", "r²SCAN relaxation of the perfect supercell, and band edges in the primitive cell, in our DFT code (144 atoms): 20 s on 32 vCPUs (AMD EPYC)."]}